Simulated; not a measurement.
{"formula": "Sr2MgMoO6", "space_group": "I4/m", "property": "point defect", "of": {"defect": "Mo vacancy"}, "method": {"name": "DD-RSH-CAM supercell at one k-point, with the atoms held where r²SCAN left them after a search in PBEsol, and corrected for its size", "program": "VASP 6.6.1, with our DFT code for the band gap and the permittivities, and pydefect 0.10.1 for the correction"}, "notes": ["Charges from +4 to −6 were calculated, in a supercell of 60 atoms whose images lie 9.6 Å apart. There, at one mean-value k-point, away from Γ, VASP relaxed 92 defect structures with PBEsol, and then, with r²SCAN, the best at each charge that the defect held. A relaxation stops, often at its first step in the second functional, once it is predicted to gain under 4 meV more in the first or 8 meV in the second, and that gain is counted. One that runs out of steps may have up to 50 meV left. The size correction (after Kumagai and Oba) uses a static permittivity of 21 to 25 by axis.", "Only the nearest neighbours are listed, so longer bonds may be left out.", "The remaining notes are on the crystal's structure and ground state.", "A measured crystal that otherwise matches it is reported with a distortion to a lower symmetry, which the calculated one lacks.", "The gap in r²SCAN is typically 20 to 30% too narrow, by our tests."], "caution": "Some of these results are doubtful; see the notes after them.", "values": {"host_band_gap_eV": 4.63, "stable_charges": null, "transition_levels": [{"charges": "+4/+3", "above_valence_band_eV": null, "below_conduction_band_eV": null}, {"charges": "+3/+2", "above_valence_band_eV": 1.75, "below_conduction_band_eV": 2.88}, {"charges": "+2/-2", "above_valence_band_eV": null, "below_conduction_band_eV": null}, {"charges": "-2/-5", "above_valence_band_eV": null, "below_conduction_band_eV": null}, {"charges": "-5/-6", "above_valence_band_eV": 3.56, "below_conduction_band_eV": 1.07}]}, "structure": {"cell": {"a": 5.559, "c": 7.959}, "sites": [["Sr", "4d", 0, 0.5, 0.25], ["Mg", "2a", 0, 0, 0], ["Mo", "2b", 0, 0, 0.5], ["O", "4e", 0, 0, 0.259], ["O", "8h", 0.2239, 0.2946, 0]], "relaxed_in": "r²SCAN", "starting_structure": "a measured one from the Crystallography Open Database"}, "ground_state": {"method": "r²SCAN", "program": "our DFT code", "energy_above_hull_meV_per_atom": 0, "magnetic_order": "none"}, "notes_on_the_results": {"notes": ["VASP then ran DD-RSH-CAM on twelve of the defect's structures and on the perfect cell, with the atoms held. Those are the states that were stable in r²SCAN or might become so, and the hybrid hasn't tested any other charge. The valence-band top is the perfect cell's highest level, moved by r²SCAN's step from its k-point to the true top, and the gap of 4.6 eV is DD-RSH-CAM's by our DFT code. DD-RSH-CAM's share of exact exchange falls from 100% at short range to 23% at long range, which is the inverse of the crystal's electronic permittivity, and is half way between at 0.3 Å. Where a band edge is made of d levels whose shell isn't full, DD-RSH-CAM's gap can be far too wide: by 1 to 3 eV in the monoxides from MnO to NiO (Liu et al., 2020, J. Phys.: Condens. Matter 32, 015502). In our tests it is 0.7 eV too wide in TiO₂, whose shell is empty, and in LiCoO₂, whose cobalt has no moment, it is 6.5 eV where HSE06 gives 4.2.", "A hybrid can put a charge's structures and spins in another order than r²SCAN does, and tends to favour bonds between anions. So any other one that r²SCAN had relaxed was to be repeated too, if by r²SCAN's differences of energy it would come within 0.2 eV of being stable in DD-RSH-CAM, or within 0.8 eV where it has more such bonds than r²SCAN's choice. None came so near.", "The level (+3/+2) lies 1.75 eV above the valence-band top and 2.88 eV below the conduction-band bottom. (−5/−6) lies 3.56 eV above the valence-band top and 1.07 eV below the conduction-band bottom.", "At a charge of −6, its 6 nearest O (at first 1.91 Å away) move about 0.25 Å outwards. At a charge of −5, with one unpaired electron and 77% of the atoms' spin on one O, its 6 nearest O (at first 1.91 Å away) move about 0.25 Å outwards. At a charge of −2, one O atom nearby moves 1.5 Å, and then has 2 O at 1.48 Å. At a charge of +2, one O atom nearby moves 1.5 Å, and then has 2 O at 1.47 Å, while one other O atom moves 1.5 Å, and 6 atoms have between them formed 4 O–O bonds of 1.47 Å. At a charge of +3, with one unpaired electron and 85% of the atoms' spin on four O, one O atom nearby moves 1.6 Å, and then has 2 O at 1.39 to 1.43 Å, while one other O atom moves 1.5 Å, and 6 atoms have between them formed 4 O–O bonds of 1.39 to 1.43 Å.", "At a charge of −3, DD-RSH-CAM leaves a force of 3.1 eV/Å, net of any in the perfect cell, on an atom of a localised state that misses being stable by 0.31 eV, so that state might gain up to some tenths of an eV by relaxing.", "At a charge of +4 at least one starting structure didn't settle, or rearranged the whole cell, and is left out. At a charge of −4 or above, the vacancy's holes can bond the anions around it in many ways. So further starting structures brought those anions together, or moved one towards the empty site. The most promising new structures, if any, were also relaxed in r²SCAN, and count where it finds them clearly lower. A still lower one isn't ruled out. At a charge of −6 the correction for the cell's size is 6.0 eV. It takes the charge as a point, and hasn't been tested here at so high a charge, so what rests on that state is less sure than usual.", "The study in r²SCAN has these doubts, which the hybrid hasn't tested. With the Fermi level at the conduction-band bottom, Mg on Mo's site and a distant vacancy of Mg together may cost less, so there this vacancy may turn into such a pair.", "The charge +3 is stable by only 0.04 eV, which is within this method's error, so it may not be stable at all. In the study in r²SCAN, the last hole at a charge of +4 is bound hardly more deeply, if at all, than one that traps itself in the perfect crystal, which gains 0.55 eV with its self-interaction avoided. So it may belong or pass to the host, and that charge may not be stable.", "The charge −5 is stable by only 0.08 eV, which is within this method's error, so it may not be stable at all.", "Separate calculations, on this crystal or similar ones, suggest that, at a charge of −3, −4, −5 or −6, the vacancy may have a lower structure than this search found, in which an atom of another element has left its own site for the empty one. So the values that this is estimated to change most aren't given, and others may be off by some tenths of an eV. The other values and notes are for the structures that were found, which may persist behind a barrier that wasn't calculated.", "At one or more charges, the potentials at the distant atoms, on which the correction for the supercell's size is aligned, disagree among themselves. So that correction is unusually uncertain there, and the values that it's likeliest to spoil aren't given.", "The remaining notes are on the crystal's structure and ground state.", "The crystal's relaxation began in space group P-1 with 10 atoms in the primitive cell, and ended within 0.03 Å of the higher symmetry of space group I4/m."], "on_the_method": {"known_error": "This sort of defect wasn't checked systematically, but donors' levels deeper than 0.1 eV were 0.4 eV from measured ones on average, and anion vacancies' 0.2 eV."}}, "run_times": {"this_property": ["Our DFT code, r²SCAN DFPT permittivity and Born charges with their ground state (10 atoms, 5×5×5 k-mesh, further k-points of its own for the field's response): 16 s on 16 vCPUs (AMD EPYC).", "Our DFT code, RPA@r²SCAN dielectric matrix at one q-point with its ground state (10 atoms, 4 k-points, 1,104 empty bands, 150 eV screening cutoff): 11 s on 16 vCPUs (AMD EPYC).", "Our DFT code, DD-RSH-CAM single point (10 atoms, 4×4×4 k-mesh): 43 s on 16 vCPUs (AMD EPYC).", "Our DFT code, DD-RSH-CAM's screened stand-in single point with band energies (10 atoms, 4×4×4 k-mesh, bands at 1 k-point): 52 s on 16 vCPUs (AMD EPYC).", "Our DFT code, r²SCAN single point (10 atoms, 4×4×4 k-mesh): 7 s on 4 vCPUs (AMD EPYC).", "Our DFT code, r²SCAN single point (10 atoms, 7×7×7 k-mesh): 10 s on 16 vCPUs (AMD EPYC).", "Our DFT code, HSE06 single point with band energies (10 atoms, 4×4×4 k-mesh, bands at 1 k-point): 35 s on 16 vCPUs (AMD EPYC).", "Our DFT code, r²SCAN single point with band energies (10 atoms, 210 k-points, bands at 4 k-points): 16 s on 4 vCPUs (AMD EPYC).", "Our DFT code, r²SCAN DFPT Γ-point phonons, permittivity and Born charges with their ground state (10 atoms, 5×5×5 k-mesh, further k-points of its own for the field's response): 34 s on 16 vCPUs (AMD EPYC).", "pydefect, finite-size charge corrections, 116 runs: 1 to 5 s each on 4 vCPUs, summing to 5.1 min.", "Its runs, timed or not, include those on the perfect crystal, and the semilocal search for the defect's structures."]}}